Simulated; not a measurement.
{"formula": "Sr2Zn3F10", "space_group": "C2/m", "property": "spin–orbit splittings at the band edges", "method": {"name": "r²SCAN with spin–orbit coupling", "program": "dft", "known_error": "In our tests on 11 semiconductors with no atom heavier than tellurium, r²SCAN's split-off energies were typically 5% under the measured ones (in Carrier and Wei, arXiv:cond-mat/0403409), while its gaps are usually too narrow, and its spin splittings have had only one test against measurement (Sakano et al., arXiv:1205.3005)."}, "notes": ["The bands, and so the gap, were made self-consistent with spin–orbit coupling, with no atom moved.", "The crystal has an inversion, which with time reversal keeps every level twofold, so no band's spins are split.", "Coordinates of k are in the reciprocal axes of the conventional cell.", "The remaining notes are on the crystal's structure and ground state.", "The gap of a halide in r²SCAN is typically 25 to 35% too narrow, by our tests."], "values": {"r²SCAN_gap_without_the_coupling_eV": 5.08, "r²SCAN_gap_with_the_coupling_eV": 5.07, "valence_top_at": "near k = (1.08, 0.25, −0.33)", "conduction_bottom_at": "Γ", "valence_spin_splitting_meV": 0, "valence_spin_splitting_coefficient_α_eV_Å": 0, "conduction_spin_splitting_meV": 0, "conduction_spin_splitting_coefficient_α_eV_Å": 0}, "structure": {"cell": {"a": 18.15, "b": 5.91, "c": 7.525, "beta": 110.53}, "sites": [["Sr", "4i", 0.1151, 0, 0.7112], ["Sr", "4i", 0.2223, 0, 0.3217], ["Zn", "4g", 0, 0.2377, 0], ["Zn", "4i", 0.3234, 0, 0.9709], ["Zn", "4i", 0.4246, 0, 0.545], ["F", "4e", 0.25, 0.25, 0], ["F", "4h", 0, 0.2632, 0.5], ["F", "4i", 0.0082, 0, 0.1955], ["F", "4i", 0.2584, 0, 0.7018], ["F", "4i", 0.3645, 0, 0.2544], ["F", "4i", 0.4844, 0, 0.8187], ["F", "8j", 0.1158, 0.2255, 0.0454], ["F", "8j", 0.152, 0.2533, 0.4735]], "relaxed_in": "r²SCAN", "starting_structure": "a calculated one from the Alexandria database"}, "ground_state": {"method": "r²SCAN", "program": "dft", "energy_above_hull_meV_per_atom": 36, "magnetic_order": "none"}, "notes_on_the_results": {"notes": ["Without the coupling, neither edge is a threefold level that lies clear of the other bands, so no split-off energy is given."]}, "run_times": {"this_property": ["r²SCAN+SOC single point with band energies (30 atoms, 36 k-points, with a search for the band edges over many further k-points): 35 s on 16 vCPUs (AMD EPYC)."]}}